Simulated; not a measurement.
{"material": "amorphous Al₀.₈Hf₀.₂O₁.₆ on 4H-SiC", "family": "amorphous insulators on GaN and silicon carbide", "design": {"channel": "4H-SiC", "host": "Al", "guest": "Hf", "share": 0.2, "nitrogen": 0}, "what": "one periodic stack of amorphous Al₀.₈Hf₀.₂O₁.₆ and 4H-SiC(0001), with two interfaces", "formula": "Al32Hf8C120H24O76Si120", "method": "Quenched from the melt with the learned potential PET-MAD, and partly relaxed in r²SCAN with the channel's inner planes held. The barriers use this stack's line-up, HSE06 edges for the channel, and dielectric-dependent PBE0 edges for the vibrating glass. The channel is two mirrored halves, whose backs are capped with hydrogen and face each other across a gap.", "check_against_measurements": {"summary": "Barriers for holes were compared with 18 photoemission values from three groups, mostly of simple oxides on GaN. A change of insulator within one group's values was 0.63 eV off, against 1.03 eV for predicting no change, but among the metal oxides alone it was hardly better than predicting no change. Barriers for electrons failed the same check (1.6 eV off, no better than no change), and oxynitrides, the interface's own dipole and the other properties are unchecked.", "properties": {"barrier for holes": {"bar": "missed, with an error in a change of 0.63 eV, where 0.5 was allowed and predicting no change gives 1.03", "least_change_taken_as_resolved": "0.65 eV"}}, "failed": {"barrier for electrons": "an error in a change of 1.63 eV, against a bar of 0.50 and 1.60 for predicting no change"}}, "known_limit": "Against 12 measured cases on GaN and SiC, ten of this method's conduction edges were within about 0.8 eV, as often high as low. MgO's was about 3 eV too low, and that of an oxide of Al and Ti 1.5 eV too high. So a change in the barrier for electrons between insulators was no better than predicting none.", "caveats": ["By our own rule, a cell is partly crystallised if its cations' strongest Bragg peak is over half a perfect crystal's. Glassy ones have 0.15 to 0.4 of it, and some lie between.", "The hybrid's gaps of these glasses can miss those of real films by about 2 eV either way. Silica's is 9.9 eV against a measured 8.9 (Afanas'ev and Stesmans, 2000), and MgO's barriers on GaN are 2.3 eV for holes and 0.1 for electrons, against a measured 1.2 and 2.8 (Supardan and colleagues, 2019)."], "against_photoemission": "This very pair wasn't compared. In the check's Al₂O₃ on 4H-SiC, the insulator's conduction edge over the channel's valence edge is 0.82 eV below one group's measured value, and the barrier for holes is 0.71 eV above one group's measured value. This design may miss by another amount.", "quench_ps": 13.8, "partly_crystallised": false, "strongest_bragg_peak_of_the_cations": 0.339, "barriers_ev": {"electrons": 1.556, "holes": 2.382}, "r2scan_gap_at_one_k_point_ev": 2.966, "largest_force_left_ev_angstrom": 0.066, "structure_from_learned_potential": {"lattice_angstrom": [[9.228, 5.328, 0.0], [-9.228, 5.328, 0.0], [0.0, 0.0, 44.043]], "sites_fractional": [["Si", 0.0086, 0.508, 0.623], ["Si", 0.1684, 0.8387, 0.6236], ["Si", 0.0015, 0.0017, 0.6208], ["Si", 0.1673, 0.3325, 0.6243], ["Si", 0.3412, 0.6673, 0.6222], ["Si", 0.3375, 0.1677, 0.6217], ["Si", 0.5055, 0.4975, 0.622], ["Si", 0.6703, 0.8314, 0.6233], ["Si", 0.5067, 0.0047, 0.6231], ["Si", 0.6729, 0.3366, 0.6206], ["Si", 0.837, 0.6654, 0.6218], ["Si", 0.8396, 0.1718, 0.6207], ["C", 0.1745, 0.6732, 0.6089], ["C", 0.3367, 0.9999, 0.6085], ["C", 0.1689, 0.1687, 0.6083], ["C", 0.3362, 0.4971, 0.6088], ["C", 0.5061, 0.8359, 0.6091], ["C", 0.5043, 0.3334, 0.6075], ["C", 0.6703, 0.6666, 0.608], ["C", 0.8338, 1.0, 0.608], ["C", 0.671, 0.1694, 0.607], ["C", 0.8399, 0.5024, 0.6075], ["C", 0.0017, 0.834, 0.6078], ["C", 0.0066, 0.3394, 0.6083], ["Si", 0.1681, 0.6682, 0.5655], ["Si", 0.3336, 0.9993, 0.5654], ["Si", 0.167, 0.1675, 0.5652], ["Si", 0.3332, 0.4987, 0.5655], ["Si", 0.5012, 0.8339, 0.5655], ["Si", 0.5005, 0.3333, 0.5648], ["Si", 0.6672, 0.6668, 0.5651], ["Si", 0.8327, 0.9994, 0.565], ["Si", 0.667, 0.167, 0.5647], ["Si", 0.8347, 0.5003, 0.5648], ["Si", 0.0003, 0.8333, 0.565], ["Si", 0.0015, 0.3349, 0.5653], ["C", 0.1667, 0.5, 0.5509], ["C", 0.3333, 0.8333, 0.5509], ["C", 0.1667, 1.0, 0.5509], ["C", 0.3333, 0.3333, 0.5509], ["C", 0.5, 0.6667, 0.5509], ["C", 0.5, 0.1667, 0.5509], ["C", 0.6667, 0.5, 0.5509], ["C", 0.8333, 0.8333, 0.5509], ["C", 0.6667, 1.0, 0.5509], ["C", 0.8333, 0.3333, 0.5509], ["C", 0.0, 0.6667, 0.5509], ["C", 0.0, 0.1667, 0.5509], ["Si", 0.1667, 0.5, 0.5079], ["Si", 0.3333, 0.8333, 0.5079], ["Si", 0.1667, 1.0, 0.5079], ["Si", 0.3333, 0.3333, 0.5079], ["Si", 0.5, 0.6667, 0.5079], ["Si", 0.5, 0.1667, 0.5079], ["Si", 0.6667, 0.5, 0.5079], ["Si", 0.8333, 0.8333, 0.5079], ["Si", 0.6667, 1.0, 0.5079], ["Si", 0.8333, 0.3333, 0.5079], ["Si", 0.0, 0.6667, 0.5079], ["Si", 0.0, 0.1667, 0.5079], ["C", 0.1667, 0.6667, 0.4936], ["C", 0.3333, 0.0, 0.4936], ["C", 0.1667, 0.1667, 0.4936], ["C", 0.3333, 0.5, 0.4936], ["C", 0.5, 0.8333, 0.4936], ["C", 0.5, 0.3333, 0.4936], ["C", 0.6667, 0.6667, 0.4936], ["C", 0.8333, 0.0, 0.4936], ["C", 0.6667, 0.1667, 0.4936], ["C", 0.8333, 0.5, 0.4936], ["C", 0.0, 0.8333, 0.4936], ["C", 0.0, 0.3333, 0.4936], ["Si", 0.1667, 0.6667, 0.4507], ["Si", 0.3333, 0.0, 0.4507], ["Si", 0.1667, 0.1667, 0.4507], ["Si", 0.3333, 0.5, 0.4507], ["Si", 0.5, 0.8333, 0.4507], ["Si", 0.5, 0.3333, 0.4507], ["Si", 0.6667, 0.6667, 0.4507], ["Si", 0.8333, 0.0, 0.4507], ["Si", 0.6667, 0.1667, 0.4507], ["Si", 0.8333, 0.5, 0.4507], ["Si", 0.0, 0.8333, 0.4507], ["Si", 0.0, 0.3333, 0.4507], ["C", 1.0, 0.5, 0.4365], ["C", 0.1667, 0.8333, 0.4365], ["C", 0.0, 0.0, 0.4365], ["C", 0.1667, 0.3333, 0.4365], ["C", 0.3333, 0.6667, 0.4365], ["C", 0.3333, 0.1667, 0.4365], ["C", 0.5, 0.5, 0.4365], ["C", 0.6667, 0.8333, 0.4365], ["C", 0.5, 1.0, 0.4365], ["C", 0.6667, 0.3333, 0.4365], ["C", 0.8333, 0.6667, 0.4365], ["C", 0.8333, 0.1667, 0.4365], ["Si", 1.0, 0.5, 0.3935], ["Si", 0.1667, 0.8333, 0.3935], ["Si", 0.0, 0.0, 0.3935], ["Si", 0.1667, 0.3333, 0.3935], ["Si", 0.3333, 0.6667, 0.3935], ["Si", 0.3333, 0.1667, 0.3935], ["Si", 0.5, 0.5, 0.3935], ["Si", 0.6667, 0.8333, 0.3935], ["Si", 0.5, 1.0, 0.3935], ["Si", 0.6667, 0.3333, 0.3935], ["Si", 0.8333, 0.6667, 0.3935], ["Si", 0.8333, 0.1667, 0.3935], ["C", 0.1667, 0.6667, 0.3792], ["C", 0.3333, 0.0, 0.3792], ["C", 0.1667, 0.1667, 0.3792], ["C", 0.3333, 0.5, 0.3792], ["C", 0.5, 0.8333, 0.3792], ["C", 0.5, 0.3333, 0.3792], ["C", 0.6667, 0.6667, 0.3792], ["C", 0.8333, 0.0, 0.3792], ["C", 0.6667, 0.1667, 0.3792], ["C", 0.8333, 0.5, 0.3792], ["C", 0.0, 0.8333, 0.3792], ["C", 0.0, 0.3333, 0.3792], ["H", 0.1667, 0.6667, 0.3549], ["H", 0.3333, 0.0, 0.3549], ["H", 0.1667, 0.1667, 0.3549], ["H", 0.3333, 0.5, 0.3549], ["H", 0.5, 0.8333, 0.3549], ["H", 0.5, 0.3333, 0.3549], ["H", 0.6667, 0.6667, 0.3549], ["H", 0.8333, 0.0, 0.3549], ["H", 0.6667, 0.1667, 0.3549], ["H", 0.8333, 0.5, 0.3549], ["H", 0.0, 0.8333, 0.3549], ["H", 0.0, 0.3333, 0.3549], ["Si", 0.0008, 0.4985, 0.0015], ["Si", 0.1637, 0.8382, 0.9986], ["Si", 0.9978, 0.0005, 0.001], ["Si", 0.1593, 0.3308, 0.0012], ["Si", 0.3306, 0.668, 0.0], ["Si", 0.3295, 0.173, 0.9996], ["Si", 0.4973, 0.5009, 0.0004], ["Si", 0.6625, 0.8348, 0.0014], ["Si", 0.5008, 0.0035, 0.0011], ["Si", 0.6663, 0.3411, 0.9975], ["Si", 0.8352, 0.6686, 0.9999], ["Si", 0.8296, 0.1695, 0.9999], ["C", 0.1661, 0.6721, 0.0133], ["C", 0.3318, 0.0038, 0.0127], ["C", 0.1637, 0.1667, 0.0152], ["C", 0.3294, 0.4998, 0.0142], ["C", 0.4971, 0.8351, 0.0153], ["C", 0.4992, 0.3354, 0.0136], ["C", 0.6665, 0.6685, 0.0138], ["C", 0.8301, 0.0019, 0.0138], ["C", 0.6653, 0.1725, 0.0135], ["C", 0.8325, 0.5015, 0.0138], ["C", 0.9988, 0.8345, 0.0145], ["C", 0.9954, 0.3307, 0.0159], ["Si", 0.1668, 0.6682, 0.0569], ["Si", 0.3327, 0.0004, 0.0567], ["Si", 0.1664, 0.1667, 0.0576], ["Si", 0.3326, 0.4999, 0.0572], ["Si", 0.4994, 0.8335, 0.0577], ["Si", 0.5001, 0.3335, 0.0569], ["Si", 0.6668, 0.667, 0.0571], ["Si", 0.8329, 0.0006, 0.0572], ["Si", 0.6668, 0.1685, 0.0569], ["Si", 0.8327, 0.4998, 0.0569], ["Si", 0.0001, 0.8331, 0.0573], ["Si", 0.9989, 0.3324, 0.0579], ["C", 0.1667, 0.5, 0.0713], ["C", 0.3333, 0.8333, 0.0713], ["C", 0.1667, 1.0, 0.0713], ["C", 0.3333, 0.3333, 0.0713], ["C", 0.5, 0.6667, 0.0713], ["C", 0.5, 0.1667, 0.0713], ["C", 0.6667, 0.5, 0.0713], ["C", 0.8333, 0.8333, 0.0713], ["C", 0.6667, 1.0, 0.0713], ["C", 0.8333, 0.3333, 0.0713], ["C", 0.0, 0.6667, 0.0713], ["C", 0.0, 0.1667, 0.0713], ["Si", 0.1667, 0.5, 0.1143], ["Si", 0.3333, 0.8333, 0.1143], ["Si", 0.1667, 1.0, 0.1143], ["Si", 0.3333, 0.3333, 0.1143], ["Si", 0.5, 0.6667, 0.1143], ["Si", 0.5, 0.1667, 0.1143], ["Si", 0.6667, 0.5, 0.1143], ["Si", 0.8333, 0.8333, 0.1143], ["Si", 0.6667, 1.0, 0.1143], ["Si", 0.8333, 0.3333, 0.1143], ["Si", 0.0, 0.6667, 0.1143], ["Si", 0.0, 0.1667, 0.1143], ["C", 0.1667, 0.6667, 0.1287], ["C", 0.3333, 0.0, 0.1287], ["C", 0.1667, 0.1667, 0.1287], ["C", 0.3333, 0.5, 0.1287], ["C", 0.5, 0.8333, 0.1287], ["C", 0.5, 0.3333, 0.1287], ["C", 0.6667, 0.6667, 0.1287], ["C", 0.8333, 0.0, 0.1287], ["C", 0.6667, 0.1667, 0.1287], ["C", 0.8333, 0.5, 0.1287], ["C", 0.0, 0.8333, 0.1287], ["C", 0.0, 0.3333, 0.1287], ["Si", 0.1667, 0.6667, 0.1715], ["Si", 0.3333, 0.0, 0.1715], ["Si", 0.1667, 0.1667, 0.1715], ["Si", 0.3333, 0.5, 0.1715], ["Si", 0.5, 0.8333, 0.1715], ["Si", 0.5, 0.3333, 0.1715], ["Si", 0.6667, 0.6667, 0.1715], ["Si", 0.8333, 0.0, 0.1715], ["Si", 0.6667, 0.1667, 0.1715], ["Si", 0.8333, 0.5, 0.1715], ["Si", 0.0, 0.8333, 0.1715], ["Si", 0.0, 0.3333, 0.1715], ["C", 1.0, 0.5, 0.1857], ["C", 0.1667, 0.8333, 0.1857], ["C", 0.0, 0.0, 0.1857], ["C", 0.1667, 0.3333, 0.1857], ["C", 0.3333, 0.6667, 0.1857], ["C", 0.3333, 0.1667, 0.1857], ["C", 0.5, 0.5, 0.1857], ["C", 0.6667, 0.8333, 0.1857], ["C", 0.5, 1.0, 0.1857], ["C", 0.6667, 0.3333, 0.1857], ["C", 0.8333, 0.6667, 0.1857], ["C", 0.8333, 0.1667, 0.1857], ["Si", 1.0, 0.5, 0.2287], ["Si", 0.1667, 0.8333, 0.2287], ["Si", 0.0, 0.0, 0.2287], ["Si", 0.1667, 0.3333, 0.2287], ["Si", 0.3333, 0.6667, 0.2287], ["Si", 0.3333, 0.1667, 0.2287], ["Si", 0.5, 0.5, 0.2287], ["Si", 0.6667, 0.8333, 0.2287], ["Si", 0.5, 1.0, 0.2287], ["Si", 0.6667, 0.3333, 0.2287], ["Si", 0.8333, 0.6667, 0.2287], ["Si", 0.8333, 0.1667, 0.2287], ["C", 0.1667, 0.6667, 0.243], ["C", 0.3333, 0.0, 0.243], ["C", 0.1667, 0.1667, 0.243], ["C", 0.3333, 0.5, 0.243], ["C", 0.5, 0.8333, 0.243], ["C", 0.5, 0.3333, 0.243], ["C", 0.6667, 0.6667, 0.243], ["C", 0.8333, 0.0, 0.243], ["C", 0.6667, 0.1667, 0.243], ["C", 0.8333, 0.5, 0.243], ["C", 0.0, 0.8333, 0.243], ["C", 0.0, 0.3333, 0.243], ["H", 0.1667, 0.6667, 0.2673], ["H", 0.3333, 0.0, 0.2673], ["H", 0.1667, 0.1667, 0.2673], ["H", 0.3333, 0.5, 0.2673], ["H", 0.5, 0.8333, 0.2673], ["H", 0.5, 0.3333, 0.2673], ["H", 0.6667, 0.6667, 0.2673], ["H", 0.8333, 0.0, 0.2673], ["H", 0.6667, 0.1667, 0.2673], ["H", 0.8333, 0.5, 0.2673], ["H", 0.0, 0.8333, 0.2673], ["H", 0.0, 0.3333, 0.2673], ["Al", 0.7752, 0.2218, 0.7916], ["O", 0.8261, 0.1143, 0.7678], ["O", 0.6341, 0.4707, 0.9117], ["O", 0.5253, 0.4993, 0.6593], ["Al", 0.7832, 0.7277, 0.7337], ["Al", 0.8522, 0.8807, 0.6825], ["O", 0.9306, 0.6987, 0.9109], ["O", 0.5132, 0.0035, 0.9636], ["Hf", 0.5259, 0.1785, 0.7368], ["O", 0.3359, 0.1624, 0.658], ["O", 0.0395, 0.2449, 0.9138], ["O", 0.609, 0.68, 0.8165], ["O", 0.535, 0.9664, 0.7367], ["O", 0.75, 0.862, 0.749], ["Al", 0.8067, 0.5195, 0.9324], ["O", 0.1314, 0.3078, 0.9645], ["O", 0.3456, 0.159, 0.7599], ["O", 0.9365, 0.8061, 0.7081], ["O", 0.9933, 0.002, 0.658], ["Al", 0.2583, 0.3791, 0.883], ["O", 0.8117, 0.5938, 0.8293], ["O", 0.0079, 0.4787, 0.9659], ["O", 0.9874, 0.4996, 0.7563], ["O", 0.9084, 0.008, 0.86], ["Hf", 0.3508, 0.9481, 0.9299], ["O", 0.5554, 0.3253, 0.7095], ["O", 0.6485, 0.1041, 0.8163], ["Al", 0.7629, 0.6854, 0.8031], ["O", 0.3743, 0.5744, 0.7094], ["Al", 0.0904, 0.0439, 0.8521], ["Al", 0.5908, 0.582, 0.8888], ["O", 0.7722, 0.9884, 0.9135], ["O", 0.28, 0.6413, 0.7606], ["O", 0.2105, 0.0587, 0.8204], ["O", 0.4277, 0.3957, 0.8041], ["O", 0.4997, 0.5112, 0.9631], ["Al", 0.9971, 0.6622, 0.7658], ["O", 0.1764, 0.23, 0.8588], ["O", 0.9903, 0.5841, 0.8641], ["O", 0.345, 0.6705, 0.9631], ["O", 0.8405, 0.1813, 0.6575], ["O", 0.8541, 0.6752, 0.9622], ["Hf", 0.398, 0.7469, 0.8819], ["Al", 0.5135, 0.6331, 0.6827], ["Al", 0.7412, 0.852, 0.8449], ["O", 0.5741, 0.8531, 0.8502], ["O", 0.4345, 0.1417, 0.9155], ["Al", 0.7273, 0.0234, 0.7327], ["O", 0.8405, 0.6556, 0.6594], ["O", 0.2277, 0.7609, 0.9039], ["O", 0.853, 0.0278, 0.7036], ["O", 0.1425, 0.1062, 0.7064], ["O", 0.0212, 0.34, 0.7113], ["O", 0.0644, 0.6603, 0.8043], ["Al", 0.9107, 0.7037, 0.8695], ["O", 0.1412, 0.3167, 0.7821], ["Al", 0.1637, 0.1911, 0.9376], ["Al", 0.6596, 0.9872, 0.9403], ["Al", 0.925, 0.521, 0.8282], ["O", 0.5118, 0.6688, 0.9093], ["Hf", 0.2562, 0.2252, 0.7917], ["O", 0.8296, 0.6638, 0.7671], ["O", 0.6829, 0.3387, 0.6583], ["O", 0.3776, 0.899, 0.7921], ["O", 0.7485, 0.7213, 0.8711], ["O", 0.6741, 0.8094, 0.6618], ["O", 0.0039, 0.9949, 0.9641], ["O", 0.5007, 0.9061, 0.9132], ["O", 0.1486, 0.8499, 0.6615], ["Al", 0.4752, 0.313, 0.9317], ["Al", 0.0278, 0.1856, 0.6917], ["O", 0.0702, 0.0144, 0.9124], ["Al", 0.6751, 0.477, 0.6866], ["Al", 0.1748, 0.022, 0.7404], ["Al", 0.9976, 0.672, 0.6854], ["O", 0.308, 0.9977, 0.7155], ["O", 0.0305, 0.5393, 0.66], ["Al", 0.8702, 0.3746, 0.7281], ["O", 0.8193, 0.1674, 0.9616], ["O", 0.4374, 0.4989, 0.8645], ["Al", 0.9745, 0.3285, 0.9416], ["O", 0.6657, 0.3648, 0.9599], ["O", 0.6549, 0.6269, 0.7061], ["Hf", 0.1895, 0.5262, 0.6921], ["O", 0.3217, 0.1911, 0.9624], ["O", 0.1587, 0.688, 0.7086], ["O", 0.1621, 0.8577, 0.96], ["O", 0.0631, 0.0449, 0.7666], ["Al", 0.4917, 0.6607, 0.9481], ["O", 0.9203, 0.3722, 0.8115], ["O", 0.2173, 0.5277, 0.8883], ["Al", 0.2255, 0.0278, 0.6824], ["Al", 0.9371, 0.0672, 0.8982], ["Hf", 0.2089, 0.8688, 0.8197], ["Al", 0.4373, 0.537, 0.8249], ["Al", 0.8847, 0.9858, 0.7756], ["O", 0.3212, 0.3264, 0.916], ["Al", 0.6887, 0.1814, 0.673], ["O", 0.1501, 0.3273, 0.6622], ["O", 0.5311, 0.0281, 0.6598], ["O", 0.8485, 0.511, 0.7062], ["Hf", 0.1452, 0.4947, 0.7895], ["O", 0.0599, 0.8608, 0.8542], ["O", 0.7267, 0.1941, 0.7121], ["Al", 0.0795, 0.5762, 0.8969], ["O", 0.3593, 0.655, 0.6589], ["O", 0.2919, 0.572, 0.8228], ["O", 0.8514, 0.8812, 0.8093], ["O", 0.1416, 0.8421, 0.7594], ["Al", 0.9966, 0.8493, 0.9391], ["O", 0.9198, 0.4389, 0.9164], ["O", 0.71, 0.2894, 0.7619], ["Al", 0.507, 0.938, 0.8237], ["O", 0.6416, 0.8303, 0.9635], ["O", 0.3517, 0.8755, 0.8497], ["Hf", 0.32, 0.822, 0.7436]]}, "structure_after_r2scan": {"lattice_angstrom": [[9.228, 5.328, 0.0], [-9.228, 5.328, 0.0], [0.0, 0.0, 44.043]], "sites_fractional": [["Si", 0.0057, 0.5042, 0.6225], ["Si", 0.1664, 0.8358, 0.623], ["Si", 0.9992, 0.0001, 0.6206], ["Si", 0.1656, 0.3295, 0.6236], ["Si", 0.3378, 0.6641, 0.6217], ["Si", 0.3348, 0.1643, 0.622], ["Si", 0.5032, 0.4947, 0.6218], ["Si", 0.6666, 0.8281, 0.6229], ["Si", 0.5035, 0.0013, 0.623], ["Si", 0.669, 0.3335, 0.621], ["Si", 0.8375, 0.6688, 0.6216], ["Si", 0.8362, 0.1689, 0.621], ["C", 0.1717, 0.6703, 0.6086], ["C", 0.335, 0.9978, 0.6084], ["C", 0.1674, 0.166, 0.6081], ["C", 0.3345, 0.495, 0.6084], ["C", 0.503, 0.8333, 0.6089], ["C", 0.5014, 0.3305, 0.6076], ["C", 0.6683, 0.6646, 0.6078], ["C", 0.8312, 0.9981, 0.608], ["C", 0.6686, 0.1674, 0.6072], ["C", 0.8367, 0.5014, 0.6084], ["C", 0.0015, 0.8346, 0.6072], ["C", 0.0035, 0.3359, 0.6082], ["Si", 0.1679, 0.6678, 0.5654], ["Si", 0.3334, 0.999, 0.5654], ["Si", 0.1668, 0.1669, 0.5652], ["Si", 0.333, 0.4983, 0.5653], ["Si", 0.5007, 0.8336, 0.5655], ["Si", 0.5, 0.3327, 0.5649], ["Si", 0.667, 0.6664, 0.565], ["Si", 0.8321, 0.9991, 0.565], ["Si", 0.6667, 0.1667, 0.5648], ["Si", 0.834, 0.5002, 0.5651], ["Si", 0.0004, 0.8336, 0.5648], ["Si", 0.0009, 0.3342, 0.5653], ["C", 0.1667, 0.5, 0.5509], ["C", 0.3333, 0.8333, 0.5509], ["C", 0.1667, 1.0, 0.5509], ["C", 0.3333, 0.3333, 0.5509], ["C", 0.5, 0.6667, 0.5509], ["C", 0.5, 0.1667, 0.5509], ["C", 0.6667, 0.5, 0.5509], ["C", 0.8333, 0.8333, 0.5509], ["C", 0.6667, 1.0, 0.5509], ["C", 0.8333, 0.3333, 0.5509], ["C", 0.0, 0.6667, 0.5509], ["C", 0.0, 0.1667, 0.5509], ["Si", 0.1667, 0.5, 0.5079], ["Si", 0.3333, 0.8333, 0.5079], ["Si", 0.1667, 1.0, 0.5079], ["Si", 0.3333, 0.3333, 0.5079], ["Si", 0.5, 0.6667, 0.5079], ["Si", 0.5, 0.1667, 0.5079], ["Si", 0.6667, 0.5, 0.5079], ["Si", 0.8333, 0.8333, 0.5079], ["Si", 0.6667, 1.0, 0.5079], ["Si", 0.8333, 0.3333, 0.5079], ["Si", 0.0, 0.6667, 0.5079], ["Si", 0.0, 0.1667, 0.5079], ["C", 0.1667, 0.6667, 0.4936], ["C", 0.3333, 0.0, 0.4936], ["C", 0.1667, 0.1667, 0.4936], ["C", 0.3333, 0.5, 0.4936], ["C", 0.5, 0.8333, 0.4936], ["C", 0.5, 0.3333, 0.4936], ["C", 0.6667, 0.6667, 0.4936], ["C", 0.8333, 0.0, 0.4936], ["C", 0.6667, 0.1667, 0.4936], ["C", 0.8333, 0.5, 0.4936], ["C", 0.0, 0.8333, 0.4936], ["C", 0.0, 0.3333, 0.4936], ["Si", 0.1667, 0.6667, 0.4507], ["Si", 0.3333, 0.0, 0.4507], ["Si", 0.1667, 0.1667, 0.4507], ["Si", 0.3333, 0.5, 0.4507], ["Si", 0.5, 0.8333, 0.4507], ["Si", 0.5, 0.3333, 0.4507], ["Si", 0.6667, 0.6667, 0.4507], ["Si", 0.8333, 0.0, 0.4507], ["Si", 0.6667, 0.1667, 0.4507], ["Si", 0.8333, 0.5, 0.4507], ["Si", 0.0, 0.8333, 0.4507], ["Si", 0.0, 0.3333, 0.4507], ["C", 1.0, 0.5, 0.4365], ["C", 0.1667, 0.8333, 0.4365], ["C", 0.0, 0.0, 0.4365], ["C", 0.1667, 0.3333, 0.4365], ["C", 0.3333, 0.6667, 0.4365], ["C", 0.3333, 0.1667, 0.4365], ["C", 0.5, 0.5, 0.4365], ["C", 0.6667, 0.8333, 0.4365], ["C", 0.5, 1.0, 0.4365], ["C", 0.6667, 0.3333, 0.4365], ["C", 0.8333, 0.6667, 0.4365], ["C", 0.8333, 0.1667, 0.4365], ["Si", 1.0, 0.5, 0.3935], ["Si", 0.1667, 0.8333, 0.3935], ["Si", 0.0, 0.0, 0.3935], ["Si", 0.1667, 0.3333, 0.3935], ["Si", 0.3333, 0.6667, 0.3935], ["Si", 0.3333, 0.1667, 0.3935], ["Si", 0.5, 0.5, 0.3935], ["Si", 0.6667, 0.8333, 0.3935], ["Si", 0.5, 1.0, 0.3935], ["Si", 0.6667, 0.3333, 0.3935], ["Si", 0.8333, 0.6667, 0.3935], ["Si", 0.8333, 0.1667, 0.3935], ["C", 0.1667, 0.6667, 0.3792], ["C", 0.3333, 0.0, 0.3792], ["C", 0.1667, 0.1667, 0.3792], ["C", 0.3333, 0.5, 0.3792], ["C", 0.5, 0.8333, 0.3792], ["C", 0.5, 0.3333, 0.3792], ["C", 0.6667, 0.6667, 0.3792], ["C", 0.8333, 0.0, 0.3792], ["C", 0.6667, 0.1667, 0.3792], ["C", 0.8333, 0.5, 0.3792], ["C", 0.0, 0.8333, 0.3792], ["C", 0.0, 0.3333, 0.3792], ["H", 0.1667, 0.6667, 0.3549], ["H", 0.3333, 0.0, 0.3549], ["H", 0.1667, 0.1667, 0.3549], ["H", 0.3333, 0.5, 0.3549], ["H", 0.5, 0.8333, 0.3549], ["H", 0.5, 0.3333, 0.3549], ["H", 0.6667, 0.6667, 0.3549], ["H", 0.8333, 0.0, 0.3549], ["H", 0.6667, 0.1667, 0.3549], ["H", 0.8333, 0.5, 0.3549], ["H", 0.0, 0.8333, 0.3549], ["H", 0.0, 0.3333, 0.3549], ["Si", 0.0019, 0.4967, 0.0008], ["Si", 0.1604, 0.8338, 0.9988], ["Si", 0.9991, 0.9996, 0.0011], ["Si", 0.1582, 0.3277, 0.0012], ["Si", 0.3298, 0.6668, 0.0001], ["Si", 0.3308, 0.1704, 0.9997], ["Si", 0.4962, 0.5003, 0.0002], ["Si", 0.6631, 0.8335, 0.0007], ["Si", 0.5005, 0.0013, 0.0007], ["Si", 0.667, 0.3385, 0.9983], ["Si", 0.8325, 0.666, 0.9998], ["Si", 0.8287, 0.1668, 0.0005], ["C", 0.1652, 0.6698, 0.0136], ["C", 0.3309, 0.0004, 0.0125], ["C", 0.1649, 0.1652, 0.0153], ["C", 0.3276, 0.498, 0.0141], ["C", 0.4979, 0.8337, 0.015], ["C", 0.4991, 0.3347, 0.0136], ["C", 0.6657, 0.6674, 0.0138], ["C", 0.8308, 0.9998, 0.0136], ["C", 0.6641, 0.1695, 0.0139], ["C", 0.834, 0.5007, 0.0138], ["C", 0.9969, 0.8324, 0.0145], ["C", 0.995, 0.3292, 0.016], ["Si", 0.1665, 0.6676, 0.0568], ["Si", 0.3327, 0.9998, 0.0565], ["Si", 0.1666, 0.1665, 0.0575], ["Si", 0.332, 0.4993, 0.057], ["Si", 0.4996, 0.8332, 0.0574], ["Si", 0.4999, 0.3335, 0.0567], ["Si", 0.6667, 0.6669, 0.057], ["Si", 0.8328, 1.0, 0.057], ["Si", 0.6664, 0.1678, 0.0569], ["Si", 0.8332, 0.4998, 0.0568], ["Si", 0.9996, 0.8327, 0.0572], ["Si", 0.9987, 0.3322, 0.0578], ["C", 0.1667, 0.5, 0.0713], ["C", 0.3333, 0.8333, 0.0713], ["C", 0.1667, 1.0, 0.0713], ["C", 0.3333, 0.3333, 0.0713], ["C", 0.5, 0.6667, 0.0713], ["C", 0.5, 0.1667, 0.0713], ["C", 0.6667, 0.5, 0.0713], ["C", 0.8333, 0.8333, 0.0713], ["C", 0.6667, 1.0, 0.0713], ["C", 0.8333, 0.3333, 0.0713], ["C", 0.0, 0.6667, 0.0713], ["C", 0.0, 0.1667, 0.0713], ["Si", 0.1667, 0.5, 0.1143], ["Si", 0.3333, 0.8333, 0.1143], ["Si", 0.1667, 1.0, 0.1143], ["Si", 0.3333, 0.3333, 0.1143], ["Si", 0.5, 0.6667, 0.1143], ["Si", 0.5, 0.1667, 0.1143], ["Si", 0.6667, 0.5, 0.1143], ["Si", 0.8333, 0.8333, 0.1143], ["Si", 0.6667, 1.0, 0.1143], ["Si", 0.8333, 0.3333, 0.1143], ["Si", 0.0, 0.6667, 0.1143], ["Si", 0.0, 0.1667, 0.1143], ["C", 0.1667, 0.6667, 0.1287], ["C", 0.3333, 0.0, 0.1287], ["C", 0.1667, 0.1667, 0.1287], ["C", 0.3333, 0.5, 0.1287], ["C", 0.5, 0.8333, 0.1287], ["C", 0.5, 0.3333, 0.1287], ["C", 0.6667, 0.6667, 0.1287], ["C", 0.8333, 0.0, 0.1287], ["C", 0.6667, 0.1667, 0.1287], ["C", 0.8333, 0.5, 0.1287], ["C", 0.0, 0.8333, 0.1287], ["C", 0.0, 0.3333, 0.1287], ["Si", 0.1667, 0.6667, 0.1715], ["Si", 0.3333, 0.0, 0.1715], ["Si", 0.1667, 0.1667, 0.1715], ["Si", 0.3333, 0.5, 0.1715], ["Si", 0.5, 0.8333, 0.1715], ["Si", 0.5, 0.3333, 0.1715], ["Si", 0.6667, 0.6667, 0.1715], ["Si", 0.8333, 0.0, 0.1715], ["Si", 0.6667, 0.1667, 0.1715], ["Si", 0.8333, 0.5, 0.1715], ["Si", 0.0, 0.8333, 0.1715], ["Si", 0.0, 0.3333, 0.1715], ["C", 1.0, 0.5, 0.1857], ["C", 0.1667, 0.8333, 0.1857], ["C", 0.0, 0.0, 0.1857], ["C", 0.1667, 0.3333, 0.1857], ["C", 0.3333, 0.6667, 0.1857], ["C", 0.3333, 0.1667, 0.1857], ["C", 0.5, 0.5, 0.1857], ["C", 0.6667, 0.8333, 0.1857], ["C", 0.5, 1.0, 0.1857], ["C", 0.6667, 0.3333, 0.1857], ["C", 0.8333, 0.6667, 0.1857], ["C", 0.8333, 0.1667, 0.1857], ["Si", 1.0, 0.5, 0.2287], ["Si", 0.1667, 0.8333, 0.2287], ["Si", 0.0, 0.0, 0.2287], ["Si", 0.1667, 0.3333, 0.2287], ["Si", 0.3333, 0.6667, 0.2287], ["Si", 0.3333, 0.1667, 0.2287], ["Si", 0.5, 0.5, 0.2287], ["Si", 0.6667, 0.8333, 0.2287], ["Si", 0.5, 1.0, 0.2287], ["Si", 0.6667, 0.3333, 0.2287], ["Si", 0.8333, 0.6667, 0.2287], ["Si", 0.8333, 0.1667, 0.2287], ["C", 0.1667, 0.6667, 0.243], ["C", 0.3333, 0.0, 0.243], ["C", 0.1667, 0.1667, 0.243], ["C", 0.3333, 0.5, 0.243], ["C", 0.5, 0.8333, 0.243], ["C", 0.5, 0.3333, 0.243], ["C", 0.6667, 0.6667, 0.243], ["C", 0.8333, 0.0, 0.243], ["C", 0.6667, 0.1667, 0.243], ["C", 0.8333, 0.5, 0.243], ["C", 0.0, 0.8333, 0.243], ["C", 0.0, 0.3333, 0.243], ["H", 0.1667, 0.6667, 0.2673], ["H", 0.3333, 0.0, 0.2673], ["H", 0.1667, 0.1667, 0.2673], ["H", 0.3333, 0.5, 0.2673], ["H", 0.5, 0.8333, 0.2673], ["H", 0.5, 0.3333, 0.2673], ["H", 0.6667, 0.6667, 0.2673], ["H", 0.8333, 0.0, 0.2673], ["H", 0.6667, 0.1667, 0.2673], ["H", 0.8333, 0.5, 0.2673], ["H", 0.0, 0.8333, 0.2673], ["H", 0.0, 0.3333, 0.2673], ["Al", 0.7399, 0.1765, 0.7938], ["O", 0.8016, 0.0854, 0.7678], ["O", 0.6035, 0.432, 0.9118], ["O", 0.5199, 0.4924, 0.6592], ["Al", 0.7759, 0.7133, 0.734], ["Al", 0.847, 0.8556, 0.681], ["O", 0.9069, 0.6695, 0.9102], ["O", 0.5117, 0.0007, 0.963], ["Hf", 0.5013, 0.1484, 0.7385], ["O", 0.3319, 0.1558, 0.6583], ["O", 0.0337, 0.237, 0.9144], ["O", 0.572, 0.6292, 0.8156], ["O", 0.5188, 0.9439, 0.7346], ["O", 0.7254, 0.8355, 0.7481], ["Al", 0.7836, 0.4947, 0.9327], ["O", 0.125, 0.296, 0.9648], ["O", 0.3107, 0.1164, 0.7584], ["O", 0.9401, 0.799, 0.7107], ["O", 0.9851, 0.9987, 0.658], ["Al", 0.212, 0.3403, 0.8859], ["O", 0.7848, 0.5545, 0.8279], ["O", 0.0178, 0.4779, 0.9653], ["O", 0.9467, 0.4575, 0.7555], ["O", 0.8686, 0.9548, 0.8598], ["Hf", 0.3352, 0.9161, 0.9311], ["O", 0.5421, 0.3074, 0.7122], ["O", 0.6385, 0.0443, 0.8196], ["Al", 0.7291, 0.6417, 0.8023], ["O", 0.3785, 0.5799, 0.7092], ["Al", 0.0521, 0.9974, 0.8524], ["Al", 0.5522, 0.537, 0.8887], ["O", 0.766, 0.0189, 0.9097], ["O", 0.2422, 0.6046, 0.7592], ["O", 0.1773, 0.0264, 0.8213], ["O", 0.3876, 0.342, 0.8068], ["O", 0.4975, 0.5165, 0.9635], ["Al", 0.9716, 0.6257, 0.766], ["O", 0.1071, 0.1772, 0.8645], ["O", 0.9583, 0.5451, 0.8645], ["O", 0.3449, 0.6761, 0.9631], ["O", 0.8338, 0.1764, 0.658], ["O", 0.8448, 0.6708, 0.9621], ["Hf", 0.3705, 0.7127, 0.8831], ["Al", 0.5148, 0.6322, 0.6818], ["Al", 0.7043, 0.8056, 0.8444], ["O", 0.5332, 0.7972, 0.8505], ["O", 0.4083, 0.1027, 0.9137], ["Al", 0.712, 0.9992, 0.732], ["O", 0.852, 0.6824, 0.6592], ["O", 0.2042, 0.7362, 0.9047], ["O", 0.8399, 0.0058, 0.7029], ["O", 0.1322, 0.0894, 0.7058], ["O", 0.0176, 0.3252, 0.7087], ["O", 0.0395, 0.6223, 0.8042], ["Al", 0.8769, 0.6629, 0.8687], ["O", 0.1155, 0.2798, 0.778], ["Al", 0.1377, 0.1633, 0.9391], ["Al", 0.6552, 0.9865, 0.9393], ["Al", 0.899, 0.4829, 0.8281], ["O", 0.4884, 0.6375, 0.9088], ["Hf", 0.2237, 0.1821, 0.7893], ["O", 0.8062, 0.6325, 0.7663], ["O", 0.6717, 0.3289, 0.6589], ["O", 0.3561, 0.8669, 0.7917], ["O", 0.7104, 0.6712, 0.8702], ["O", 0.6667, 0.801, 0.6612], ["O", 0.0094, 0.9949, 0.9639], ["O", 0.4828, 0.8715, 0.9144], ["O", 0.147, 0.8437, 0.6609], ["Al", 0.4425, 0.271, 0.9286], ["Al", 0.0158, 0.1619, 0.6895], ["O", 0.0383, 0.9854, 0.9113], ["Al", 0.6548, 0.4531, 0.6887], ["Al", 0.1346, 0.9751, 0.7383], ["Al", 0.9944, 0.6631, 0.6845], ["O", 0.2825, 0.9627, 0.7152], ["O", 0.026, 0.5317, 0.6594], ["Al", 0.8783, 0.3658, 0.7212], ["O", 0.8171, 0.1623, 0.9625], ["O", 0.394, 0.4531, 0.8655], ["Al", 0.9669, 0.3184, 0.9424], ["O", 0.6705, 0.3571, 0.9613], ["O", 0.6564, 0.619, 0.7045], ["Hf", 0.1907, 0.5156, 0.6907], ["O", 0.3216, 0.1813, 0.9624], ["O", 0.143, 0.6645, 0.708], ["O", 0.1504, 0.8431, 0.9603], ["O", 0.0266, 0.9984, 0.7659], ["Al", 0.4893, 0.6621, 0.9475], ["O", 0.8923, 0.333, 0.8113], ["O", 0.1877, 0.5011, 0.8889], ["Al", 0.224, 0.0187, 0.6825], ["Al", 0.9288, 0.0667, 0.8934], ["Hf", 0.1801, 0.8352, 0.8184], ["Al", 0.4003, 0.4893, 0.8256], ["Al", 0.8521, 0.9515, 0.7764], ["O", 0.2939, 0.2894, 0.9155], ["Al", 0.6796, 0.1712, 0.6739], ["O", 0.1488, 0.3203, 0.6613], ["O", 0.5248, 0.0202, 0.6598], ["O", 0.84, 0.4989, 0.7032], ["Hf", 0.1124, 0.4514, 0.788], ["O", 0.0276, 0.8174, 0.8526], ["O", 0.7204, 0.1874, 0.7134], ["Al", 0.0518, 0.5535, 0.8979], ["O", 0.3534, 0.6484, 0.6583], ["O", 0.2551, 0.5223, 0.8211], ["O", 0.8121, 0.837, 0.8085], ["O", 0.1177, 0.8056, 0.7602], ["Al", 0.98, 0.8301, 0.938], ["O", 0.8972, 0.4154, 0.918], ["O", 0.6352, 0.2257, 0.7716], ["Al", 0.4768, 0.8923, 0.8241], ["O", 0.6448, 0.8315, 0.9622], ["O", 0.3191, 0.8355, 0.8486], ["Hf", 0.3019, 0.7941, 0.7437]]}, "definitions": "The barrier for holes is the channel's valence edge less the insulator's, and that for electrons is the insulator's conduction edge less the channel's. By our own rule, the glass's valence edge passes over one filled level for every 20 anions, which in oxides usually puts it 0.2 to 0.7 eV under the highest, and with nitrogen can put it further. Its conduction edge passes over up to as many empty levels that are spread over fewer than ten atoms.", "run_times": ["r²SCAN and HSE06 on the channel's crystal (8 atoms): 8 s on 16 vCPUs (Intel Xeon).", "melt, quench and vibrations of the glass with PET-MAD, 6 runs (117 atoms): 940 to 1,363 s each on 4 vCPUs (Intel Xeon).", "r²SCAN relaxation of the glass in the DFT code, 6 runs (117 atoms): 84 to 136 s each on 16 vCPUs (AMD EPYC).", "levels of the glass in the DFT code, once with HSE06 and twice with dielectric-dependent PBE0, 6 runs (117 atoms): 218 to 411 s each on 16 vCPUs (AMD EPYC).", "melt and quench of the insulator on the channel with PET-MAD, 10 runs (284 atoms): 934 to 4,664 s each on 16 vCPUs (AMD EPYC, Intel Xeon).", "r²SCAN relaxation of the stack in the DFT code, 10 runs (380 atoms): 167 to 525 s each on 16 vCPUs (AMD EPYC)."]}